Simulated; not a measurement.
{"formula": "CrTiTe4", "space_group": "C2/m", "property": "orbital make-up of the electronic states", "method": {"name": "r²SCAN+rVV10, with Löwdin's projections of the states", "program": "our DFT code", "known_error": "In our tests on 61 crystals, our DFT code and VASP agreed within 0.05 eV on a centre and 1 point on a share nine times in ten, but another choice of orbitals often changes a share by 10 to 60% of itself, and typically moves a centre by 0.1 eV, or by 0.3 for an early metal's d and 0.7 for a metal's p."}, "notes": ["Our DFT code projects the states on free atoms' orbitals, made orthogonal by Löwdin's method, and our own script averages over energy, so counts and shares are approximate.", "A shell's centre is the mean energy of the middle 80% of its filled states, over all its element's atoms, and its marks are the means around their 10% and 90% points. Its count includes its share of the bonds, so a formally empty shell has one too.", "Energies are from the Fermi level, and states are counted down to −17 eV. A shell may have gaps between its marks, so its centre is a mean and needn't be a level. Weight in a distant band can pull a mark far out, and the centre too.", "Densities of states are of both spins, and are converged to about 5%, except beside narrow peaks and in dips. Those at the Fermi level are averaged over about 0.1 eV, so beside a steep edge they take in its tail.", "The rest of the states lies in shells that aren't named, such as most elements' outer s, or in no orbital, as between the atoms. Most metals' empty p shells aren't projected on, so their neighbours' counts and shares take in part of that weight.", "These states are calculated without spin–orbit coupling, which would split Te 5p.", "The remaining notes are on the crystal's structure and ground state.", "r²SCAN+rVV10 can give a metal moments that are too large, or that the real one lacks, and can choose the wrong order."], "caution": "The crystal's structure or ground state is in some doubt; see the notes after the results.", "structure": {"cell": {"a": 14.469, "b": 3.809, "c": 6.501, "beta": 116.09}, "sites": [["Cr", "2a", 0, 0, 0], ["Ti", "2d", 0, 0.5, 0.5], ["Te", "4i", 0.1283, 0, 0.457], ["Te", "4i", 0.3741, 0, 0.0374]], "relaxed_in": "r²SCAN+rVV10", "starting_structure": "a calculated one from the Alexandria database"}, "values": {"filled_shells": {"Cr 3d": {"electrons_per_atom": 4.9, "centre_eV": -1.97, "lower_mark_eV": -4.1, "upper_mark_eV": -0.9}, "Ti 3d": {"electrons_per_atom": 2.8, "centre_eV": -2.18, "lower_mark_eV": -5.7, "upper_mark_eV": -0.8}, "Te 5s": {"electrons_per_atom": 1.8, "centre_eV": -10.97, "lower_mark_eV": -11.9, "upper_mark_eV": -8.0}, "Te 5p": {"electrons_per_atom": 4.3, "centre_eV": -2.57, "lower_mark_eV": -4.5, "upper_mark_eV": -0.8}}, "states_at_the_fermi_level_per_eV_per_atom": 0.35, "mean_states_per_eV_per_atom_in_ranges_from_the_fermi_level": {"−1.5 to 0 eV": 0.8, "−0.3 to 0 eV": 0.37, "0 to 0.3 eV": 0.32, "0 to 1.5 eV": 0.64}, "shares_at_the_fermi_level_percent": {"Te 5p": 65, "Ti 3d": 18, "Cr 3d": 13, "Te 5s": 1, "the rest": 3}, "states_at_the_fermi_level_per_eV_per_atom_of_its_element": {"Cr 3d": 0.26, "Ti 3d": 0.39, "Te 5s": 0.007, "Te 5p": 0.34}}, "ground_state": {"method": "r²SCAN+rVV10", "program": "our DFT code", "energy_above_hull_meV_per_atom": 14, "magnetic_order": "ferromagnetic", "kind_of_order_is_decided_in_this_method": false}, "notes_on_the_results": {"notes": ["Within 1.5 eV of the Fermi level the density of states, per eV and atom and averaged over about 0.1 eV, is highest (1.58) at the upper end of that range. Within 1.5 eV of the Fermi level it is lowest (0.23) at +0.45 eV.", "The remaining notes are on the crystal's structure and ground state.", "The magnetic order is undecided, since the lowest states are too close to rank with confidence."]}, "run_times": {"this_property": ["Our DFT code, r²SCAN+rVV10 single point with density of states (6 atoms, 600 k-points, 3,564-point k-mesh for the density of states, spin-polarised): 1.8 min on 16 vCPUs (AMD EPYC)."]}}